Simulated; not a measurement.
{"formula": "Sr2ZnAsP", "space_group": "Cmc2_1", "property": "spin–orbit splittings at the band edges", "method": {"name": "r²SCAN with spin–orbit coupling", "program": "dft", "known_error": "In our tests on 11 semiconductors with no atom heavier than tellurium, r²SCAN's split-off energies were typically 5% under the measured ones (in Carrier and Wei, arXiv:cond-mat/0403409), while its gaps are usually too narrow, and its spin splittings have had only one test against measurement (Sakano et al., arXiv:1205.3005)."}, "notes": ["The bands, and so the gap, were made self-consistent with spin–orbit coupling, with no atom moved."], "caution": "The crystal's structure or ground state is in some doubt; see the notes after the results.", "structure": {"cell": {"a": 4.242, "b": 16.143, "c": 7.559}, "sites": [["Sr", "4a", 0, 0.0352, 0], ["Sr", "4a", 0, 0.2102, 0.3392], ["Zn", "4a", 0, 0.4053, 0.1476], ["As", "4a", 0, 0.4357, 0.7963], ["P", "4a", 0, 0.1642, 0.723]], "relaxed_in": "r²SCAN+rVV10", "starting_structure": "a calculated one from the Open Quantum Materials Database"}, "values": {"r²SCAN_gap_without_the_coupling_eV": 0.95, "r²SCAN_gap_with_the_coupling_eV": 0.93, "valence_top_at": "Γ", "conduction_bottom_at": "Γ", "valence_spin_splitting_meV": 0, "valence_spin_splitting_coefficient_α_eV_Å": 0.14, "conduction_spin_splitting_meV": 0, "conduction_spin_splitting_coefficient_α_eV_Å": 0.1}, "ground_state": {"method": "r²SCAN+rVV10", "program": "dft", "energy_above_hull_meV_per_atom": 0, "magnetic_order": "none"}, "notes_on_the_results": {"notes": ["Without the coupling, neither edge is a threefold level that lies clear of the other bands, so no split-off energy is given.", "Spins at the valence edge: the band's two branches lie within 1 meV of each other. Near Γ they part by 2αk, with a linear coefficient α of 0.14 eV Å along [1 0 0], 0.06 along [0 1 0], and next to nothing at right angles to both. The spins mix Rashba's pattern with Dresselhaus's. Their component along any one axis makes up at most 87% of their squared length, with each direction of k weighted by its splitting squared. Rashba's pattern makes up 16% of the spins' squared length, with the same weights.", "Spins at the conduction edge: the band's two branches lie within 1 meV of each other. Near Γ they part by 2αk, with a linear coefficient α of 0.10 eV Å along [0 1 0], 0.06 along [1 0 0], and next to nothing at right angles to both. The spins circle round the point at right angles to k, in Rashba's pattern. Their component along any one axis makes up at most 77% of their squared length, with each direction of k weighted by its splitting squared. Rashba's pattern makes up 92% of the spins' squared length, with the same weights.", "The remaining notes are on the crystal's structure and ground state.", "At its size, the gap in r²SCAN+rVV10 is typically 20 to 40% too narrow, by our tests, and can be under half the real one."]}, "run_times": {"this_property": ["r²SCAN single point, 2 runs (10 atoms): 21 s (40 k-points) and 34 s (160 k-points) on 4 vCPUs (AMD EPYC).", "r²SCAN single point with band energies (10 atoms, 80 k-points, bands at 98 k-points): 17 s on 16 vCPUs (AMD EPYC).", "r²SCAN single point with band energies (10 atoms, 80 k-points, bands at 4 k-points): 29 s on 4 vCPUs (AMD EPYC).", "r²SCAN+SOC single point with band energies (10 atoms, 60 k-points, with a search for the band edges over many further k-points): 40 s on 16 vCPUs (AMD EPYC).", "Together these used 21 vCPU-minutes."]}}